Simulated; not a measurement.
{"formula": "NaMnFeS3", "space_group": "P2_1/m", "property": "relaxed structure and formation energy", "method": {"name": "r²SCAN", "program": "dft", "known_error": "On magnetic metals in our tests, it missed measured formation enthalpies by 0.08 eV per atom and volumes by 2% on average. Its competing phases and elements may have used any of our builds. Put on one zero, their energies agreed within 0.13 meV per atom in nine of ten, but about one magnetic run in fifty ended in another state."}, "notes": ["A learned potential took the relaxation's first steps, and DFT finished it. No distortion of lower symmetry was looked for, except any that an order of spins or orbitals brings, so the crystal may be unstable against one.", "The hull is built from a list of measured and predicted phases of these elements, in the same method. Most of those were relaxed by a learned potential and then loosely by DFT, which in a few left the potential's cell as it was.", "In our tests the cohesive energies of 22 transition metals missed by 0.4 eV per atom on average, and a compound carries its elements' errors in proportion.", "The states at the Fermi level are averaged over about 0.1 eV.", "A label such as S1 counts that element's sites, in the structure's order.", "Our list of phases has no other structure of this formula, so none was compared.", "Without a U, r²SCAN can turn an insulating sulfide or selenide with moments into a metal, as r²SCAN did GaV₄S₈ in our tests, though most such metals had no gap in HSE06 either.", "r²SCAN can give a metal moments that are too large, or that the real one lacks, and can choose the wrong order."], "caution": "Some of these results are doubtful; see the notes after them.", "values": {"formation_energy_eV_per_atom": -0.945, "energy_above_hull_meV_per_atom": 40, "cohesive_energy_eV_per_atom": 3.92, "band_gap_eV": 0.0, "states_at_fermi_level_per_eV_per_atom": 0.2, "unenhanced_sommerfeld_coefficient_mJ_per_K2_per_mol_of_atoms": 0.48, "density_g_per_cm3": 3.11, "volume_Å3_per_atom": 20.44, "magnetic_order": "antiferromagnetic", "kind_of_order_is_decided_in_this_method": true, "net_moment_μB_per_formula_unit": 0.0, "dimensions_of_bonding": 3, "is_polar": false, "nearest_neighbours_Å": {"Fe–S": 2.26, "Mn–S": 2.41, "Na–S": 2.81}, "neighbours": {"Na": "7 S at 2.81 to 3.28 Å", "Mn": "5 S (2 at 2.41 and 3 at 2.48 Å) [MnS₅ square pyramid]", "Fe": "4 S (2 at 2.26, 1 at 2.27 and 1 at 2.31 Å) and 2 Fe at 2.70 Å [FeS₄ tetrahedron, angles 104 to 116°]", "S1": "1 Fe at 2.27 Å, 2 Mn at 2.48 Å and 3 Na (2 at 2.92 and 1 at 3.11 Å)", "S2": "3 Mn (2 at 2.41 and 1 at 2.48 Å) and 2 Na at 2.81 Å", "S3": "3 Fe (2 at 2.26 and 1 at 2.31 Å) and 2 Na at 3.28 Å"}, "shortest_distances_of_other_pairs_Å": {"Mn–Mn": 3.27, "Mn–Fe": 3.4, "Na–Na": 3.55, "Na–Fe": 3.6, "Na–Mn": 3.8}, "lowest_mixture_of_other_formulas": [{"formula": "Na3Fe2S4", "space_group": "Pnma", "share_of_atoms": 0.5, "formation_energy_eV_per_atom": -1.039, "structure_is_from": "the Materials Project"}, {"formula": "Mn2FeS4", "space_group": "Fd-3m", "share_of_atoms": 0.389, "formation_energy_eV_per_atom": -0.877, "structure_is_by_analogy": true}, {"formula": "MnS", "space_group": "F-43m", "share_of_atoms": 0.111, "formation_energy_eV_per_atom": -1.12, "structure_is_from": "the Materials Project"}], "energy_above_that_mixture_meV_per_atom": 40}, "structure": {"cell": {"a": 7.727, "b": 3.554, "c": 9.174, "beta": 103.15}, "sites": [["Na", "2e", 0.1815, 0.25, 0.1975], ["Mn", "2e", 0.644, 0.25, 0.1198], ["Fe", "2e", 0.0933, 0.25, 0.5981], ["S", "2e", 0.126, 0.25, 0.8504], ["S", "2e", 0.5524, 0.25, 0.843], ["S", "2e", 0.7902, 0.25, 0.4973]], "relaxed_in": "r²SCAN", "before_relaxation": {"source": "a calculated one from the Alexandria database", "space_group": "P2_1/m", "cell": {"a": 7.466, "b": 3.429, "c": 8.659, "beta": 110.88}, "sites": [["Na", "2e", 0.2357, 0.25, 0.2578], ["Mn", "2e", 0.6901, 0.25, 0.1579], ["Fe", "2e", 0.0831, 0.25, 0.6104], ["S", "2e", 0.1092, 0.25, 0.8687], ["S", "2e", 0.5394, 0.25, 0.8627], ["S", "2e", 0.7743, 0.25, 0.4535]]}}, "notes_on_the_results": {"notes": ["The crystal's relaxation moved far from the starting structure.", "Through its 7 S, Na shares faces with 2 Na, edges with 2 Na, 4 Mn and 3 Fe, and corners with 4 Mn and 3 Fe. Through its 5 S, Mn shares edges with 4 Na and 4 Mn, and corners with 4 Na and 2 Fe. Through its 4 S, Fe shares edges with 3 Na and 2 Fe, and corners with 3 Na, 2 Mn and 2 Fe (Fe–S–Fe 104°).", "The formation energy is relative to bcc Na, antiferromagnetic δ-Mn (lower in r²SCAN than its usual form), ferromagnetic bcc Fe and orthorhombic S₈.", "The MnS in the mixture lies 45 meV per atom below its usual form, which is in space group Fm-3m (COD 9008675).", "In its magnetic order, a distortion strains the crystal by up to 0.6% and shifts atoms by up to 0.09 Å, which is averaged out in the structure that is given. Before that averaging, Mn has 5 S at 2.38 to 2.53 Å; Fe has 4 S at 2.23 to 2.32 Å.", "It has no gap, as the valence and conduction bands overlap, by at least 0.68 eV."]}, "run_times": {"relaxation_and_ground_state": ["The learned potential PET-OMat, first guess at the structure, which DFT may not use (12 atoms): 14 s on 4 vCPUs (Intel Xeon).", "r²SCAN single point (12 atoms, 48 k-points, spin-polarised): 22 s on 4 vCPUs (Intel Xeon).", "r²SCAN single point, 60 runs (spin-polarised): from 6 s (12 atoms, 216 k-points, light settings) to 3.0 min (24 atoms, 240 k-points) on 16 vCPUs, summing to 31 min.", "r²SCAN relaxation, 17 runs (spin-polarised): from 22 s (12 atoms, 168 k-points, 6 steps) to 4.0 min (24 atoms, 96 k-points, 14 steps) on 16 vCPUs (Intel Xeon), summing to 30 min.", "r²SCAN single point (12 atoms, 180 k-points, spin-polarised, light settings): 25 s on 16 vCPUs (AMD EPYC).", "r²SCAN single point with band energies, 3 runs (24 atoms, 240 k-points, spin-polarised): from 77 s (bands at 274 k-points) to 1.9 min (bands at 30 k-points) on 16 vCPUs, summing to 4.7 min.", "Together these used 18 vCPU-hours."]}}